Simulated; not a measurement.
{"formula": "Na2Si3O7", "space_group": "P2_1/c", "property": "orbital make-up of the electronic states", "method": {"name": "r²SCAN, with Löwdin's projections of the states", "program": "our DFT code", "known_error": "In our tests on 61 crystals, our DFT code and VASP agreed within 0.05 eV on a centre and 1 point on a share nine times in ten, but another choice of orbitals often changes a share by 10 to 60% of itself, and typically moves a centre by 0.1 eV, or by 0.3 for an early metal's d and 0.7 for a metal's p."}, "notes": ["Our DFT code projects the states on free atoms' orbitals, made orthogonal by Löwdin's method, and our own script averages over energy, so counts and shares are approximate.", "A shell's centre is the mean energy of the middle 80% of its filled states, over all its element's atoms, and its marks are the means around their 10% and 90% points. Its count includes its share of the bonds, so a formally empty shell has one too.", "What a shell has below the lowest energy that is counted, as in the 2s bands of N, O and F, is left out, so its count can be short.", "Energies are from the valence-band top, and states are counted down to −12 eV. A shell may have gaps between its marks, so its centre is a mean and needn't be a level. Weight in a distant band can pull a mark far out, and the centre too.", "The shares of the highest filled and the lowest empty state are means over any states that are degenerate with them. Those within 0.3 eV can differ, since a flatter band nearby can outweigh that state.", "The remaining notes are on the crystal's structure and ground state.", "The gap in r²SCAN is typically 20 to 30% too narrow, by our tests."], "caution": "Some of these results are doubtful; see the notes after them.", "structure": {"cell": {"a": 7.212, "b": 10.582, "c": 9.805, "beta": 120.39}, "sites": [["Na", "4e", 0.2141, 0.198, 0.1194], ["Na", "4e", 0.2497, 0.5632, 0.0726], ["Si", "4e", 0.1638, 0.0675, 0.8145], ["Si", "4e", 0.2793, 0.6047, 0.727], ["Si", "4e", 0.3797, 0.6847, 0.476], ["O", "4e", 0.015, 0.5995, 0.6341], ["O", "4e", 0.1, 0.1057, 0.6415], ["O", "4e", 0.2163, 0.585, 0.3454], ["O", "4e", 0.3274, 0.7053, 0.6177], ["O", "4e", 0.3526, 0.6795, 0.8938], ["O", "4e", 0.3729, 0.1437, 0.953], ["O", "4e", 0.3926, 0.026, 0.2535]], "relaxed_in": "r²SCAN", "starting_structure": "a calculated one from the Materials Project"}, "values": {"filled_shells": {"Si 3p": {"electrons_per_atom": 0.9, "centre_eV": -4.81, "lower_mark_eV": -7.5, "upper_mark_eV": -1.3}, "O 2p": {"electrons_per_atom": 5.2, "centre_eV": -2.84, "lower_mark_eV": -6.9, "upper_mark_eV": -0.3}}, "shares_within_0.3_eV_of_the_valence_band_top_percent": {"O 2p": 94, "Si 3p": 3, "the rest": 3}, "shares_within_0.3_eV_of_the_conduction_band_bottom_percent": {"O 2p": 2, "Si 3p": 1, "the rest": 97}, "shares_of_the_highest_filled_state_percent": {"O 2p": 94, "Si 3p": 3, "the rest": 2}, "shares_of_the_lowest_empty_state_percent": {"the rest": 99}}, "ground_state": {"method": "r²SCAN", "program": "our DFT code", "energy_above_hull_meV_per_atom": 18, "magnetic_order": "none"}, "notes_on_the_results": {"notes": ["The rest of the states lies in shells that aren't named, such as most elements' outer s, or in no orbital, as between the atoms. At the conduction-band bottom it is so large that the named shells are a poor description. Most metals' empty p shells aren't projected on, so their neighbours' counts and shares take in part of that weight.", "The remaining notes are on the crystal's structure and ground state.", "Learned potentials relaxed some other structures of this formula and put them higher, and DFT didn't calculate them, so one may still be lower."]}, "run_times": {"this_property": ["Our DFT code, r²SCAN single point with density of states (48 atoms, 36 k-points, 336-point k-mesh for the density of states): 1.9 min on 16 vCPUs (AMD EPYC)."]}}